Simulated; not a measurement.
{"material": "amorphous Zn₇₈In₁₄Sn₈ oxide", "family": "amorphous oxide semiconductors", "design": {"base": "Zn", "second": "In", "second_percent": 14, "third": "Sn", "third_percent": 8, "fourth": null, "fourth_percent": 0}, "nominal_atomic_percent": {"In": 6.51, "O": 53.49, "Sn": 3.72, "Zn": 36.28}, "method": "One cell of this glass, which learned potentials quenched from the melt and DFT then relaxed. One cell's values scatter about the glass's. Springs kept the hot anions from pairing. So fast a quench leaves more disorder than a real glass has, and the composition may really crystallise or unmix. VASP then calculated the cells in r²SCAN+rVV10 at one k-point, without spin. A cell counts as relaxed if no force is over 0.15 eV/Å. A learned potential proposes how the ions follow a strain or a field, and directions in which it slides are pinned. That can leave one cell's modulus a fifth too high. The moduli are Voigt's averages, an upper bound. Neighbours are counted within 1.32 times the cation's usual distance to its three nearest anions, and their means are over the cations. The mean bond length averages each kind of bond's median. The formation energy is from the elements' crystals and molecules, whose runs had their own cutoff and k-meshes, with no correction. The electrons' responses are plain r²SCAN's. The spectrum is of independent electrons on a finer mesh, with the empty bands raised by HSE06's shift. Tauc's line is fitted where α is 30,000 to 200,000 per cm, and no gap is given where it ends well below the cells' lowest transitions. The index is at 633 nm, from ε∞ in a finite field, with that spectrum's dispersion.", "check_against_measurements": {"summary": "Against measurements on dense films and bulk glasses of oxides and oxynitrides, this method's mean error, and its root-mean-square error in a change, were: density 1% low and 5% (45 cases); Young's modulus 18% low and 21% (29 cases); index 1% high and 3% (34 cases); dielectric constant κ 3% low and 37% (76 cases); Tauc gap 13% low and 23% (31 cases, and 1 with no value). Over amorphous materials of all sorts, they were 1% high and 2% for 50 bond lengths, and 1% high and 13% for 53 coordination numbers. No formation energy or thermal conductivity was compared.", "properties": {"density": {"bar": "met", "least_change_taken_as_resolved": "12%"}, "Young's modulus": {"bar": "missed, with an error in a change of 21% (23% among films), against a bar of 11% and 64% for predicting no change", "least_change_taken_as_resolved": "26%"}, "refractive index": {"bar": "missed, with an error in a change of 4.1% among films, against a bar of 3.5% and 19% for predicting no change", "least_change_taken_as_resolved": "7%"}, "dielectric constant κ": {"bar": "missed, with an error in a change of 37% (45% among films), against a bar of 15% and 90% for predicting no change", "least_change_taken_as_resolved": "57%"}, "mean bond length": {"bar": "missed, with an error in a change of 2.7% among films, against a bar of 2% and 22% for predicting no change", "least_change_taken_as_resolved": "4%"}, "mean coordination number": {"bar": "missed, with an error in a change of 13% (15% among films), against a bar of 10% and 69% for predicting no change", "least_change_taken_as_resolved": "17%"}}}, "atoms_in_the_cell": {"In": 6, "O": 53, "Sn": 4, "Zn": 36}, "density_g_per_cm3": 6.107, "youngs_modulus_gpa": 108.651, "mean_coordination": 4.587, "mean_bond_length_angstrom": 2.021, "formation_energy_ev_per_atom": -1.617, "bulk_modulus_gpa": 111.057, "shear_modulus_gpa": 40.634, "failures": [], "structure_from_the_learned_potential": {"cubic_cell_side_angstrom": 10.609, "positions_angstrom": {"In": [[4.155, 5.921, 0.279], [3.755, 1.194, 4.625], [8.869, 1.287, 4.456], [5.031, 6.524, 5.599], [4.079, 4.184, 3.042], [5.808, 0.881, 9.636]], "O": [[9.662, 5.417, 5.14], [6.648, 10.118, 5.585], [5.539, 4.857, 9.621], [8.005, 8.151, 4.664], [0.11, 0.914, 3.189], [3.187, 2.915, 8.915], [4.136, 5.178, 7.025], [2.732, 7.034, 1.752], [8.251, 3.699, 0.273], [3.097, 4.112, 1.189], [6.27, 2.38, 8.322], [1.999, 9.69, 2.82], [2.18, 0.029, 5.472], [8.48, 2.992, 3.17], [6.68, 7.178, 7.014], [5.539, 5.243, 1.814], [1.319, 9.122, 10.5], [9.459, 9.348, 8.454], [1.264, 4.913, 6.94], [7.56, 2.303, 5.819], [8.716, 6.227, 2.557], [4.757, 10.441, 3.333], [1.304, 0.59, 8.232], [9.659, 10.264, 5.664], [4.874, 7.537, 9.462], [1.578, 7.927, 7.487], [2.472, 6.002, 9.635], [5.318, 2.602, 3.622], [4.167, 10.496, 8.819], [9.771, 0.842, 0.514], [7.51, 0.338, 2.987], [4.441, 9.378, 0.844], [4.147, 8.092, 6.711], [8.776, 4.652, 7.81], [9.319, 7.357, 6.945], [6.579, 5.397, 4.659], [9.891, 8.882, 1.939], [2.0, 1.057, 0.491], [10.242, 6.417, 10.261], [0.526, 3.629, 10.02], [4.967, 7.858, 3.844], [0.749, 4.524, 2.876], [7.638, 7.336, 10.025], [0.763, 7.671, 4.448], [7.165, 10.356, 0.081], [5.305, 2.131, 0.664], [6.898, 8.292, 2.049], [9.379, 1.642, 8.389], [3.342, 5.647, 4.365], [4.371, 1.736, 6.485], [10.476, 2.416, 5.536], [2.701, 2.985, 4.337], [6.904, 10.098, 8.021]], "Sn": [[8.186, 9.047, 6.604], [0.652, 10.405, 1.483], [3.685, 8.725, 2.524], [6.511, 9.272, 3.812]], "Zn": [[9.448, 4.663, 3.393], [3.065, 1.246, 7.795], [10.155, 4.076, 6.461], [0.884, 2.636, 3.869], [6.854, 3.49, 4.469], [0.45, 6.754, 6.244], [9.429, 4.608, 9.663], [8.064, 6.001, 6.103], [8.563, 0.151, 9.346], [6.197, 1.092, 6.647], [5.851, 1.246, 2.3], [6.398, 3.908, 0.463], [1.148, 4.183, 1.085], [6.776, 6.352, 2.86], [6.422, 6.372, 8.787], [8.042, 2.877, 7.738], [1.356, 7.188, 0.134], [8.91, 2.346, 1.394], [5.318, 8.934, 7.997], [10.555, 0.998, 6.896], [0.768, 9.315, 8.565], [8.857, 7.064, 0.894], [0.416, 1.702, 9.655], [4.842, 3.72, 8.135], [3.361, 2.451, 0.203], [1.722, 6.276, 3.42], [8.3, 9.851, 1.538], [1.852, 4.359, 8.719], [2.751, 4.383, 5.812], [9.256, 7.415, 8.867], [3.261, 6.857, 8.064], [9.579, 7.635, 3.651], [6.149, 8.525, 0.167], [2.613, 9.094, 6.355], [0.73, 9.803, 4.44], [3.038, 10.064, 10.309]]}}, "structure_relaxed_by_dft": {"cubic_cell_side_angstrom": 10.588, "positions_angstrom": {"In": [[4.152, 5.909, 0.279], [3.751, 1.194, 4.611], [8.847, 1.285, 4.45], [5.015, 6.508, 5.587], [4.064, 4.173, 3.033], [5.786, 0.879, 9.626]], "O": [[9.657, 5.415, 5.117], [6.607, 10.079, 5.593], [5.536, 4.852, 9.606], [7.992, 8.134, 4.659], [0.095, 0.91, 3.174], [3.18, 2.903, 8.896], [4.133, 5.167, 7.016], [2.736, 7.016, 1.751], [8.238, 3.676, 0.264], [3.089, 4.116, 1.182], [6.26, 2.377, 8.317], [2.0, 9.678, 2.818], [2.168, 0.051, 5.468], [8.455, 2.976, 3.155], [6.658, 7.186, 7.002], [5.528, 5.237, 1.819], [1.317, 9.099, 10.483], [9.443, 9.331, 8.443], [1.256, 4.891, 6.921], [7.542, 2.294, 5.808], [8.695, 6.213, 2.551], [4.744, 10.415, 3.33], [1.313, 0.583, 8.216], [9.63, 10.24, 5.653], [4.857, 7.525, 9.445], [1.571, 7.899, 7.484], [2.469, 5.983, 9.623], [5.302, 2.588, 3.608], [4.163, 10.47, 8.779], [9.746, 0.82, 0.503], [7.497, 0.327, 3.002], [4.43, 9.372, 0.836], [4.127, 8.081, 6.675], [8.729, 4.658, 7.776], [9.303, 7.338, 6.932], [6.575, 5.383, 4.671], [9.875, 8.842, 1.932], [1.99, 1.053, 0.499], [10.223, 6.39, 10.254], [0.513, 3.62, 9.987], [4.968, 7.826, 3.831], [0.745, 4.523, 2.86], [7.628, 7.33, 10.007], [0.781, 7.673, 4.453], [7.144, 10.356, 0.101], [5.291, 2.13, 0.669], [6.886, 8.282, 2.041], [9.374, 1.645, 8.364], [3.34, 5.634, 4.365], [4.367, 1.765, 6.461], [10.453, 2.404, 5.516], [2.692, 2.975, 4.316], [6.901, 10.091, 8.017]], "Sn": [[8.167, 9.021, 6.605], [0.651, 10.374, 1.478], [3.68, 8.709, 2.517], [6.494, 9.249, 3.813]], "Zn": [[9.416, 4.645, 3.376], [3.06, 1.249, 7.76], [10.123, 4.058, 6.442], [0.875, 2.643, 3.841], [6.832, 3.479, 4.455], [0.453, 6.727, 6.237], [9.398, 4.605, 9.632], [8.047, 5.984, 6.09], [8.55, 0.159, 9.338], [6.182, 1.085, 6.646], [5.85, 1.235, 2.287], [6.391, 3.905, 0.477], [1.142, 4.212, 1.058], [6.761, 6.346, 2.863], [6.424, 6.356, 8.768], [8.023, 2.867, 7.726], [1.358, 7.17, 0.137], [8.899, 2.326, 1.383], [5.314, 8.909, 7.962], [10.552, 0.985, 6.873], [0.77, 9.295, 8.551], [8.851, 7.085, 0.906], [0.428, 1.699, 9.634], [4.838, 3.71, 8.117], [3.347, 2.448, 0.21], [1.717, 6.264, 3.419], [8.285, 9.831, 1.543], [1.85, 4.353, 8.698], [2.748, 4.351, 5.804], [9.253, 7.396, 8.855], [3.257, 6.846, 8.053], [9.571, 7.592, 3.669], [6.138, 8.516, 0.162], [2.583, 9.069, 6.325], [0.719, 9.8, 4.428], [3.031, 10.043, 10.265]]}}, "run_times": ["melt and quench on the learned potential PET-MAD-S 1.6 (with VASP's single points, to correct its pressure), 6 runs (99 to 103 atoms): 1,869 to 5,323 s each on 16 vCPUs (AMD EPYC, Intel Xeon).", "r²SCAN+rVV10 relaxation in VASP, 6 runs (99 to 103 atoms): 596 to 3,994 s each on 16 vCPUs (AMD EPYC, Intel Xeon).", "r²SCAN response to a field in VASP, 4 runs (99 to 103 atoms): 2,002 to 4,800 s each on 16 vCPUs (AMD EPYC, Intel Xeon).", "r²SCAN+rVV10 force constants in VASP, 4 runs (99 to 103 atoms): 1,320 to 3,082 s each on 16 vCPUs (AMD EPYC, Intel Xeon).", "r²SCAN+rVV10 elastic constants in VASP, 5 runs (99 to 103 atoms): 2,412 to 3,888 s each on 16 vCPUs (AMD EPYC, Intel Xeon).", "HSE06 levels in VASP, 4 runs (99 to 103 atoms): 338 to 452 s each on 16 vCPUs (AMD EPYC, Intel Xeon).", "r²SCAN optical spectrum in VASP, 4 runs (99 to 103 atoms): 1,178 to 1,812 s each on 16 vCPUs (AMD EPYC, Intel Xeon).", "r²SCAN+rVV10 elastic constants in VASP, with no result: 2,471 s on 16 vCPUs (AMD EPYC)."]}